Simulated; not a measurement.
{"formula": "GdAlO3", "space_group": "Pnma", "property": "relaxed structure and ground state", "method": {"name": "revPBE", "program": "dft", "in_general": "The crystal is relaxed with density functional theory in a plane-wave PAW code, using revPBE, a GGA functional, with spin. DFT starts from a learned potential's guess (PET-MAD or PET-OMat) where that lies near the starting structure, and from the starting structure too where the guess goes far. A few collinear magnetic orders are tried wherever a moment survives, and the relaxation keeps the starting symmetry unless such an order lowers it. All this is at 0 K, for perfectly ordered crystals, without zero-point energy, spin–orbit coupling, a Hubbard U or long-range dispersion forces."}, "structure": {"cell": {"a": 5.413, "b": 7.557, "c": 5.31}, "sites": [["Gd", "4c", 0.0455, 0.25, 0.4893], ["Al", "4a", 0, 0, 0], ["O", "4c", 0.4809, 0.25, 0.5795], ["O", "8d", 0.211, 0.5422, 0.7117]], "relaxed_in": "revPBE", "starting_structure": "a measured one from the Crystallography Open Database", "before_relaxation": {"space_group": "Pnma", "cell": {"a": 5.305, "b": 7.449, "c": 5.254}, "sites": [["Gd", "4c", 0.0378, 0.25, 0.4919], ["Al", "4a", 0, 0, 0], ["O", "4c", 0.4861, 0.25, 0.5721], ["O", "8d", 0.215, 0.5382, 0.7153]]}}, "values": {"volume_Å3_per_atom": 10.86, "density_g_per_cm3": 7.1, "formation_energy_eV_per_atom": -3.069, "band_gap_eV": 3.33, "least_direct_gap_eV": 3.33, "magnetic_order": "antiferromagnetic", "net_spin_moment_μB_per_formula_unit": 0.0, "largest_atomic_spin_moment_μB": 6.81}, "measured": ["Measured at 295 K: a = 5.305 Å, b = 7.449 Å and c = 5.254 Å (Acta Crystallographica C, 2004; COD 2014561). The relaxed volume is 4.6% larger. In the measured cell, the relaxed fractional coordinates put every atom within 0.05 Å of its measured place."], "notes_on_the_results": {"notes": ["Relaxed GdAlO₃: space group Pnma, 20 atoms in the primitive cell, 10.86 Å³ per atom, 7.10 g/cm³", "Neighbours: Gd has 8 O at 2.32 to 2.66 Å [2 more O at 3.04 to 3.09 Å]. Al has 6 O (4 at 1.94 and 2 at 1.95 Å) [AlO₆ octahedron]. O1 has 2 Al at 1.94 Å (154° apart) and 2 Gd at 2.32 and 2.40 Å. O2 has 2 Al at 1.94 and 1.95 Å (154° apart) and 3 Gd (1 at 2.35, 1 at 2.53 and 1 at 2.66 Å). The shortest Gd–Al distance is 3.10 Å, Gd–Gd 3.71 Å and Al–Al 3.78 Å.", "Formation energy: −3.069 eV per atom, from ferromagnetic hcp Gd (space group P6_3/mmc), fcc Al (space group Fm-3m) and O₂ molecules.", "Magnetism: antiferromagnetic, with no net moment. Spins are opposed in all of the Gd–Gd pairs at 3.71 Å and in all at 3.81 Å. The spins form alternating (110) layers, 2.2 Å apart. The pairs that O bridges at over 140° are Gd–O–Gd at 5.12 Å (162°) and 5.31 Å (165°), all parallel. The moments within atomic spheres, whose radii are about 0.4 of each atom's shortest bond and so grow with it, are Gd ±6.81 μB.", "This is the lowest state found from 14 collinear starts. On the structure relaxed from parallel spins, rougher runs with fewer k-points give the states these energies in meV per Gd, by the share of Gd–Gd pairs that are opposed: this order (all at 3.71 Å, all at 3.81 Å, none at 5.12 Å and none at 5.31 Å), −3.3; all at 3.71 Å, half at 3.81 Å, half at 5.12 Å and none at 5.31 Å, −2.7; half at 3.71 Å, all at 3.81 Å, half at 5.12 Å and all at 5.31 Å, −2.3; all at 3.71 Å, none at 3.81 Å, all at 5.12 Å and none at 5.31 Å, −2.2; parallel, 0. With the full k-points, and relaxed only where that promised a gain, this state lies 3.3 meV per Gd below parallel spins. This order promised next to none, so its structure is the one to which the parallel start relaxed. The list leaves out further states, from −2.1 up.", "Band gap (revPBE): 3.33 eV, direct, at Γ. The conduction bands are as low at the zone-boundary point k = (0.5, 0, 0), to within 0.01 eV. Here k is in the reciprocal axes of the conventional cell."]}, "run_times": {"this_calculation": ["revPBE single point, 15 runs (spin-polarised): from 21 s (40 atoms, 16 k-points, light settings) to 57 s (40 atoms, 18 k-points, light settings) on 4 vCPUs (Intel Xeon), summing to 8.8 min.", "revPBE single point, 5 runs (spin-polarised): from 7 s (40 atoms, 16 k-points, light settings) to 36 s (20 atoms, 200 k-points) on 16 vCPUs, summing to 1.8 min.", "revPBE relaxation (20 atoms, 54 k-points, spin-polarised, 7 steps): 29 s on 16 vCPUs (Intel Xeon).", "revPBE single point with band energies, 2 runs (20 atoms, 200 k-points, spin-polarised): 30 s (bands at 72 k-points) and 41 s (bands at 30 k-points) on 16 vCPUs.", "Together these used 91 vCPU-minutes."]}}